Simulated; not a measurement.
{"formula": "TlGdSe2", "space_group": "R-3m", "property": "electric field gradients and quadrupole couplings", "method": {"name": "r²SCAN+rVV10", "program": "dft", "known_error": "In our tests on 74 crystals, none a known magnet or with a U, 83 quadrupole couplings lay typically 10% from the measured ones, but small ones can be far off, and in four salts with nearly degenerate d orbitals Fe's Mössbauer splittings were mostly 1.6 to 3 times too large."}, "notes": ["The gradients are for atoms at rest. Vzz is the tensor's principal value of largest size. A coupling is the size of eQVzz/h, for the isotope's tabulated quadrupole moment Q (Stone, IAEA, INDC(NDS)-0833, 2021).", "Spin–orbit coupling is left out, which can move the gradients at and beside Tl and Gd. In our tests it moved some heavy elements' by next to nothing, and Bi's in Bi₂Se₃ by over half.", "The gradient at Gd is less sure than the known error says: in our tests on three metals, Gd's was 0.4 to 1.6 times the measured one.", "We haven't compared a gradient at Tl with measurement, so the known error doesn't cover it.", "The gradients are those of the magnetic state, whose order, uneven filling of the orbitals or slight distortion can give a site a gradient or an asymmetry that the structure's symmetry forbids. Where it makes a site's atoms differ, the largest is given. An NQR line leaves out the hyperfine field of that order, which would split it.", "The remaining notes are on the crystal's structure and ground state.", "The gap in r²SCAN+rVV10 is typically 20 to 30% too narrow, by our tests.", "r²SCAN+rVV10 can choose the wrong magnetic order, or give one to a crystal that really has none."], "caution": "The crystal's structure or ground state is in some doubt; see the notes after the results.", "values": {"sites": {"Tl": {"Vzz_1e21_V_per_m2": -5.79, "asymmetry": 0.0}, "Gd": {"Vzz_1e21_V_per_m2": 2.22, "asymmetry": 0.06, "Vzz_axis": "along c", "isotope": "155Gd", "quadrupole_coupling_size_MHz": 68.0, "highest_NQR_line_MHz": 34.0}, "Se": {"Vzz_1e21_V_per_m2": 2.63, "asymmetry": 0.01}}}, "structure": {"cell": {"a": 4.182, "c": 23.038}, "sites": [["Tl", "3a", 0, 0, 0], ["Gd", "3b", 0, 0, 0.5], ["Se", "6c", 0, 0, 0.236]], "relaxed_in": "r²SCAN+rVV10", "starting_structure": "a calculated one from the Materials Project"}, "ground_state": {"method": "r²SCAN+rVV10", "program": "dft", "energy_above_hull_meV_per_atom": 0, "magnetic_order": "antiferromagnetic"}, "notes_on_the_results": {"notes": ["The remaining notes are on the crystal's structure and ground state.", "In rougher runs, whose k-points may differ, another magnetic order has nearly the lowest one's energy, and a gap in r²SCAN+rVV10 that is about 0.5 eV wider."]}, "run_times": {"this_property": ["r²SCAN+rVV10 single point with electric field gradients (8 atoms, 196 k-points, spin-polarised): 25 s on 16 vCPUs (AMD EPYC)."]}}